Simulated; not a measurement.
{"formula": "Mn3RhN", "space_group": "Pm-3m", "property": "vacancy", "of": {"defect": "Rh vacancy", "charge": 0}, "method": {"name": "r²SCAN supercell, relaxed in a fixed cell", "program": "dft", "known_error": "In 25 pure metals the vacancy's energy was 0.3 eV from the measured one on average and up to 1.1 eV off; no alloy or metallic compound was checked, and of magnetic compounds only two oxides, whose O vacancies were 0.3 and 0.9 eV too high."}, "notes": ["It is in an antiferromagnetic supercell of 80 atoms that repeats every 11.1 Å.", "In the compound the chemical potential of Rh is at most its element's, and wherever it is lower, the vacancy costs less by as much.", "The remaining notes are on the crystal's structure and ground state.", "r²SCAN can give a metal moments that are too large, or that the real one lacks, and can choose the wrong order.", "r²SCAN's large moments on Mn made several metals' volumes over 5% too large in our tests."], "caution": "The crystal's structure or ground state is in some doubt; see the notes after the results.", "values": {"formation_energy_with_its_atom_put_in_its_element_eV": 1.79, "the_same_with_no_atom_moved_eV": 2.01, "element_as": "fcc Rh (space group Fm-3m)", "change_of_net_moment_muB": 0.7}, "structure": {"cell": {"a": 3.927}, "sites": [["Mn", "3c", 0, 0.5, 0.5], ["Rh", "1a", 0, 0, 0], ["N", "1b", 0.5, 0.5, 0.5]], "relaxed_in": "r²SCAN", "starting_structure": "a measured one from the Crystallography Open Database"}, "ground_state": {"method": "r²SCAN", "program": "dft", "energy_above_hull_meV_per_atom": 0, "magnetic_order": "antiferromagnetic"}, "notes_on_the_results": {"notes": ["Relaxing moves the nearest atoms: 12 Mn by 0.06 Å outwards on average.", "A learned potential (PET-OMat) gave DFT its first guess, and found no other low minimum by pushing the atoms around this vacancy.", "The remaining notes are on the crystal's structure and ground state.", "Learned potentials relaxed some other structures of this formula and put them higher, and DFT didn't calculate them, so one may still be lower.", "In its magnetic order, a distortion strains the crystal by up to 1.2% and shifts atoms by up to 0.06 Å, which is averaged out in the structure that is given."]}, "run_times": {"this_property": ["The learned potential PET-OMat, relaxations of a supercell with a vacancy (79 atoms, 1 defect position): 61 s on 16 vCPUs (Intel Xeon).", "r²SCAN relaxation in a fixed cell, 2 runs (16 k-points, spin-polarised, 5 steps): 72 s (80 atoms) and 75 s (79 atoms) on 16 vCPUs (AMD EPYC).", "r²SCAN single point, 3 runs (spin-polarised): from 10 s (10 atoms, 1,152 k-points) to 3.6 min (79 atoms, 144 k-points) on 16 vCPUs (AMD EPYC), summing to 4.7 min.", "r²SCAN single point (10 atoms, 128 k-points, spin-polarised): 9 s on 4 vCPUs (AMD EPYC).", "Together these used 2.2 vCPU-hours.", "Its runs, timed or not, include those on the perfect crystal, but not any shared ones behind its element's energy."]}}